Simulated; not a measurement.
{"formula": "YAu2Ga", "space_group": "R-3m", "property": "Bader charges", "method": {"name": "r²SCAN, with Bader's analysis of the density", "program": "our DFT code", "known_error": "In our tests on over 100 crystals, our DFT code's and VASP's mean charges of an element differed by 0.01 e in the median, and by about 0.3 e at most, in perchlorates, where our DFT code's match a calculation with all the electrons."}, "notes": ["A Bader charge is not an oxidation state: in a salt it's usually smaller, and in an alloy it also counts how the atoms share the space.", "Our own script averages the atoms' charges, and gives any maximum of the density on a bond between two like atoms of a non-metal or metalloid to those atoms.", "Electrons between the atoms, as in an electride, count as an atom's unless the density has a maximum there.", "The values leave out spin–orbit coupling."], "values": {"mean_charges_e": {"Y": 1.83, "Au": -1.09, "Ga": 0.34}, "mean_basin_volumes_Å3": {"Y": 14.5, "Au": 24.9, "Ga": 16.1}}, "structure": {"cell": {"a": 4.587, "c": 13.228}, "sites": [["Y", "3a", 0, 0, 0], ["Au", "6c", 0, 0, 0.2282], ["Ga", "3b", 0, 0, 0.5]], "relaxed_in": "r²SCAN", "starting_structure": "a calculated one from the Alexandria database"}, "ground_state": {"method": "r²SCAN", "program": "our DFT code", "energy_above_hull_meV_per_atom": 77, "magnetic_order": "none"}, "notes_on_the_results": {"notes": ["The remaining notes are on the crystal's structure and ground state.", "Another structure of this formula, one from Alexandria in space group P6_3/mmc, lies 59 meV per atom below the crystal."]}, "run_times": {"this_property": ["Our DFT code, r²SCAN single point with Bader charges (4 atoms, 2,700 k-points): 32 s on 4 vCPUs (Intel Xeon)."]}}